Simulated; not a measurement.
{"formula": "YbTaF7", "space_group": "P2_1/m", "property": "relaxed structure and formation energy", "method": {"name": "r²SCAN", "program": "dft", "known_error": "On oxides and halides in our tests, it missed measured formation enthalpies by 0.07 eV per atom and volumes by 1% on average. Its competing phases and elements may have used any of our builds. Put on one zero, their energies agreed within 0.13 meV per atom in nine of ten, but about one magnetic run in fifty ended in another state."}, "notes": ["A learned potential took the relaxation's first steps, and DFT finished it. No distortion of lower symmetry was looked for, except any that an order of spins or orbitals brings, so the crystal may be unstable against one.", "The values with spin–orbit coupling rest on a further run, with no atom moved. All the others leave it out.", "The hull is built from a list of measured and predicted phases of these elements, in the same method. Most of those were relaxed by a learned potential and then loosely by DFT, which in a few left the potential's cell as it was.", "In our tests the cohesive energies of 22 transition metals missed by 0.4 eV per atom on average, and a compound carries its elements' errors in proportion.", "A label such as F1 counts that element's sites, in the structure's order.", "The formation energy is relative to fcc Yb, bcc Ta and F₂ molecules.", "Our list of phases has no other structure of this formula, so none was compared.", "r²SCAN binds trivalent Yb too weakly, by about 0.6 eV for each Yb atom beyond its usual error, and divalent YbCl₂ by 0.4, in our tests against measurement.", "Its two gaps alone don't show whether spin–orbit coupling has inverted the bands.", "With spin–orbit coupling a gap in r²SCAN is usually too narrow, unless the bands are inverted, so it needn't be nearer the real one than the gap without."], "caution": "Some of these results are doubtful; see the notes after them.", "structure": {"cell": {"a": 4.766, "b": 7.025, "c": 6.499, "beta": 94.09}, "sites": [["Yb", "2e", 0.0301, 0.25, 0.3174], ["Ta", "2e", 0.4746, 0.25, 0.7805], ["F", "2e", 0.1702, 0.25, 0.961], ["F", "2e", 0.6019, 0.25, 0.4953], ["F", "2e", 0.6662, 0.25, 0.0609], ["F", "4f", 0.1913, 0.074, 0.6325], ["F", "4f", 0.312, 0.5167, 0.2177]], "relaxed_in": "r²SCAN", "before_relaxation": {"source": "a guess, made by putting other elements into another crystal's structure, and relaxing or resizing it with learned potentials", "space_group": "P2_1/m", "cell": {"a": 4.737, "b": 6.989, "c": 6.485, "beta": 94.63}, "sites": [["Yb", "2e", 0.0323, 0.25, 0.3181], ["Ta", "2e", 0.4758, 0.25, 0.7816], ["F", "2e", 0.1657, 0.25, 0.9591], ["F", "2e", 0.6008, 0.25, 0.4941], ["F", "2e", 0.6658, 0.25, 0.0669], ["F", "4f", 0.1908, 0.0723, 0.6307], ["F", "4f", 0.3042, 0.5159, 0.2161]]}}, "values": {"formation_energy_eV_per_atom": -3.741, "energy_above_hull_meV_per_atom": 0, "cohesive_energy_eV_per_atom": 5.53, "band_gap_eV": 0.35, "gap_is_direct": true, "least_direct_gap_eV": 0.35, "density_g_per_cm3": 7.45, "volume_Å3_per_atom": 12.06, "magnetic_order": "none", "formation_energy_with_spin_orbit_eV_per_atom": -3.732, "band_gap_with_spin_orbit_eV": 0.17, "least_direct_gap_with_spin_orbit_eV": 0.17, "dimensions_of_bonding": 3, "is_polar": false, "nearest_neighbours_Å": {"Ta–F": 1.93, "Yb–F": 2.32}, "neighbours": {"Yb": "10 F (9 at 2.32 to 2.54 and 1 at 2.88 Å)", "Ta": "7 F at 1.93 to 2.02 Å", "F1, F3 and F5": "1 Ta at 1.93 to 1.98 Å and 1 Yb at 2.32 to 2.46 Å", "F2": "1 Ta at 1.99 Å and 2 Yb at 2.42 and 2.88 Å", "F4": "1 Ta at 2.02 Å and 2 Yb at 2.47 and 2.54 Å"}, "shortest_distances_of_other_pairs_Å": {"Yb–Ta": 3.55}, "lowest_mixture_of_other_formulas": [{"formula": "TaF5", "space_group": "C2/m", "share_of_atoms": 0.533, "formation_energy_eV_per_atom": -3.468, "structure_is_from": "the Materials Project"}, {"formula": "YbF3", "space_group": "Pnma", "share_of_atoms": 0.444, "formation_energy_eV_per_atom": -4.123, "structure_is_from": "the Materials Project"}, {"formula": "Ta", "space_group": "P-42_1m", "share_of_atoms": 0.022, "formation_energy_eV_per_atom": -0.01, "lies_below_the_elements_reference": true, "structure_is_from": "the Materials Project"}], "energy_above_that_mixture_meV_per_atom": -58}, "notes_on_the_results": {"notes": ["With a gap as narrow as this crystal's, r²SCAN can put the wrong valley lowest, as it does in Ge.", "Through its 10 F, Yb shares a face with 1 Ta, edges with 2 Yb, and corners with 2 Yb and 7 Ta. Through its 7 F, Ta shares a face with 1 Yb, and corners with 7 Yb.", "The relaxed crystal is itself among the listed phases, one built by analogy with a form of SrTaF₇.", "No moments survive from a start with parallel spins.", "The band gap is direct, at a point near k = (0.5, 0.33, −0.5). The valence bands are as high at the zone-boundary point k = (0, 0.5, 0), to within 0.01 eV. r²SCAN puts ytterbium's filled 4f states too high, so the real gap may be much wider than r²SCAN's. Here k is in the reciprocal axes of the conventional cell."]}, "run_times": {"relaxation_and_ground_state": ["The learned potential PET-MAD, first guess at the structure, which DFT may not use (18 atoms): 18 s on 4 vCPUs (Intel Xeon).", "r²SCAN single point, 4 runs (18 atoms): from 12 s (60 k-points) to 34 s (48 k-points, spin-polarised) on 4 vCPUs (Intel Xeon), summing to 96 s.", "r²SCAN single point, 2 runs (18 atoms): 9 s (192 k-points) and 12 s (200 k-points) on 16 vCPUs.", "r²SCAN relaxation (18 atoms, 90 k-points, 7 steps): 8 s on 16 vCPUs (AMD EPYC).", "r²SCAN single point with band energies, 2 runs (18 atoms, 112 k-points): 8 s (bands at 62 k-points) and 17 s (bands at 184 k-points) on 16 vCPUs (Intel Xeon).", "r²SCAN+SOC single point with band energies, 2 runs (18 atoms, 60 k-points): 14 s (with a search for the band edges over many further k-points) and 15 s (bands at 16 k-points) on 16 vCPUs (Intel Xeon).", "Together these used 30 vCPU-minutes."]}}